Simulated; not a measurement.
{"formula": "Hf2TiPt", "space_group": "P4/mmm", "property": "Bader charges", "method": {"name": "r²SCAN, with Bader's analysis of the density", "program": "our DFT code", "known_error": "In our tests on over 100 crystals, our DFT code's and VASP's mean charges of an element differed by 0.01 e in the median, and by about 0.3 e at most, in perchlorates, where our DFT code's match a calculation with all the electrons."}, "notes": ["A Bader charge is not an oxidation state: in a salt it's usually smaller, and in an alloy it also counts how the atoms share the space.", "Our own script averages the atoms' charges, and gives any maximum of the density on a bond between two like atoms of a non-metal or metalloid to those atoms.", "Electrons between the atoms, as in an electride, count as an atom's unless the density has a maximum there.", "The values leave out spin–orbit coupling.", "The remaining notes are on the crystal's structure and ground state.", "r²SCAN can give a metal moments that are too large, or that the real one lacks, and can choose the wrong order."], "values": {"mean_charges_e": {"Hf": 0.81, "Ti": 0.44, "Pt": -2.05}, "mean_basin_volumes_Å3": {"Hf": 17.8, "Ti": 14.7, "Pt": 25.3}}, "structure": {"cell": {"a": 3.381, "c": 6.603}, "sites": [["Hf", "2g", 0, 0, 0.2572], ["Ti", "1c", 0.5, 0.5, 0], ["Pt", "1d", 0.5, 0.5, 0.5]], "relaxed_in": "r²SCAN", "starting_structure": "a calculated one from the Alexandria database"}, "ground_state": {"method": "r²SCAN", "program": "our DFT code", "energy_above_hull_meV_per_atom": 78, "magnetic_order": "antiferromagnetic"}, "run_times": {"this_property": ["Our DFT code, r²SCAN single point with Bader charges (8 atoms, 1,568 k-points, spin-polarised): 61 s on 16 vCPUs (Intel Xeon)."]}}